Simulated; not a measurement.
{"title": "HF breaking the Si–Si back bond of (*Si)₂(*SiH)SiH, on Si(100)-(2×1), with one H on each dimer atom", "sort": "cleavage of a back bond", "process": "chemical etching, by neutral molecules or atoms in a vacuum, with no ions, light or solvent", "equation": "(*Si)₂(*SiH)SiH + HF(g) → (*Si)(*SiH)SiHF + *SiH", "notation": "A star marks an atom that is bound to the rest of the solid, a dot a dangling bond, and (g) one molecule or atom in the gas.", "surface": "Si(100)-(2×1), with one H on each dimer atom.", "molecules": ["HF, hydrogen fluoride"], "series": [{"series": "A molecule breaks one of a surface atom's bonds (the proton's relay: none; the surface: Si(100)-(2×1), with one H on each dimer atom; the site: 1; the bond: to *Si (a back bond); the atom's end groups: H; the atom's bonds to the solid: 3)", "what_changes": "the etchant", "here": "HF"}, {"series": "A molecule breaks one of a surface atom's bonds (the etchant: HF; the surface: Si(100)-(2×1), with one H on each dimer atom; the site: 1; the bond: to *Si (a back bond); the atom's end groups: H; the atom's bonds to the solid: 3)", "what_changes": "the proton's relay", "here": "none"}, {"series": "A molecule breaks one of a surface atom's bonds (the etchant: HF; the proton's relay: none; the surface: Si(100)-(2×1), with one H on each dimer atom; the site: 1; the atom's end groups: H; the atom's bonds to the solid: 3; the kind of bond: one to the solid)", "what_changes": "the bond", "here": "to *Si (a back bond)"}, {"series": "A molecule breaks one of a surface atom's bonds (the etchant: HF; the proton's relay: none; the surface: Si(100)-(2×1), with one H on each dimer atom; the site: 1; the bond: to *Si (a back bond); the atom's bonds to the solid: 3)", "what_changes": "the atom's end groups", "here": "H"}, {"series": "A molecule breaks one of a surface atom's bonds (the etchant: HF; the proton's relay: none; the atom's end groups: H; the atom's bonds to the solid: 3; the kind of bond: one to the solid)", "what_changes": "the surface and its site, and where an atom has unlike bonds the one that breaks", "here": "Si(100)-(2×1), with one H on each dimer atom; site 1; (*Si)₂(*SiH)SiH; bond to *Si (a back bond)"}], "method": {"slab": "The slab was cut from the bulk crystal, with 7 atomic layers and an H-capped back. The lowest 2 layers and their H are held. For this record DFT relaxed all but the 32 held atoms of the slab's 80 (Si₅₆H₂₄), in a periodic cell of 10.87 by 10.87 Å at 90° (1.18 nm²) that is 25 Å high.", "dft": "Plane-wave PAW DFT, with a cutoff of 570 eV (around which the plane waves fade out), a 2×2 mesh of k-points shifted from Γ by 0.5 and 0.5 of a step, Gaussian smearing of 0.01 eV and a dipole correction. Each gas is one molecule in a box, at the same cutoff. Structures were converged on r²SCAN+rVV10's own forces, to 0.03 eV/Å unless a doubt says otherwise, by our optimiser, in which a learned potential only chooses the next point. Each energy is then a single point with a search for lower electronic states, magnetic ones included. The values in HSE06-D3(BJ), rev-vdW-DF2, RPBE and ωB97M-V are such single points on r²SCAN+rVV10's structures, and not those methods' own minima or saddles. RPBE has no dispersion term, so can put a state that dispersion binds, as it does a large adsorbed molecule, far too high.", "search": "Paths were searched with the potential PET-MAD (PET-MAD-S 1.6, learned from r²SCAN without spin), with D3(BJ) added. From 2 choices of reacting atoms it relaxed 102 poses with the bonds half made, tried to climb from 8 of them to saddles, and drove the bonds from 10 other starts, and found 18 paths, repeats included. 3 of the lowest paths were then tried in DFT. The record gives one that runs downhill from the gas if there is one, and otherwise the lowest, preferring those without side reactions. Each saddle has a negative curvature in DFT, and was followed down on both sides. A lower path, or another reaction altogether, may exist. Any barrier between the gas and the path's start wasn't searched for in DFT. Beside those counts, a second search from 27 new starts, with another learned potential, offered DFT two further paths.", "clusters": "A value “on a cluster” is the slab's in ωB97M-V, plus the named method's less ωB97M-V's on H17FSi9, which is cut from each structure around the reacting atoms, with H on its 12 cut bonds. A gas is its own cluster. Those runs are the DFT code's, all-electron and scalar-relativistic, with the functionals in x2c-TZVPPall with added diffuse functions, and with no counterpoise correction. CCSD(T) is on restricted Hartree–Fock orbitals, with a frozen core and frozen natural orbitals, in x2c-TZVPPall, and MP2 adds the step to x2c-QZVPPall with diffuse functions, without extrapolating. Whatever the cluster leaves out, such as most of a molecule's binding by dispersion, stays the hybrid's. As a test of the cut, the change from r²SCAN+rVV10 to ωB97M-V in the barrier differs by 0.01 eV between cluster and slab, or 1% of that value. The lowest product has a cluster of its own, around its reacting atoms and any other changed bonds, which is cut from the surface before the step too. No test of that cut is given.", "zero_point_terms": "They are harmonic, from the vibrations of 12 atoms at and around the reacting bonds, with all the others held.", "warnings": "The optimiser's points go through the program's interface for dynamics, which can warn of a trajectory's energy whenever the search jumps to an unrelated structure. A real change of electronic state at a given structure shows against its single point, and is then listed as a doubt."}, "known_errors": ["Where 17 saddles from the same search were set against experiments, mostly for small molecules on silicon and metals, r²SCAN+rVV10's energy from the gas was off by 0.38 eV on average (70% of their mean size), and too low in 16. Against seven measured activation energies of eliminations from silanes, halodisilanes and germanes in the gas, r²SCAN+rVV10 with zero-point terms was off by 0.18 eV on average (8%), and missed our mark on the changes between like reactions (0.28 eV off, or about 100% of their mean size). On those molecules ωB97M-V (7%) and CCSD(T) (5%) met our marks. The highest step of one atom's removal didn't predict the measured activation energies of eight whole etches of Si and SiO₂, and missed our mark. Three of those, all by halogens or their atoms, had a stage for which no path to a stable product was found, and the other five were off by 0.8 eV on average (about 80%).", "In a random 44 steps with a whole barrier, a harder search from another seed moved that by a mean 0.04 eV (3%), and lowered no highest saddle by over 0.05 eV, but in two it found only a barrier 0.3 or 0.5 eV (5 or 48%) higher. Of eight with a partial or stray path, it lowered one by 1.05 eV (75% of those barriers' mean). Of 11 with no barrier, it gave a saddle in one. ", "Energies are electronic ones, extrapolated to no smearing, with no zero-point, thermal or entropy terms and no spin–orbit coupling. They hold for this slab and coverage, and the slab's size wasn't varied for this case."], "doubts": ["This is the flat monohydride, whereas a wafer that was last cleaned in HF is rougher and richer in H."], "reacting_bonds": {"mechanism_searched": "The reacting Si atom gains F, and the Si atom from which it parts gains H.", "site_and_mechanism": "directly", "bonds_to_form": ["Si49–F81", "Si48–H82"], "bonds_to_break": ["F81–H82", "Si49–Si48"]}, "outcome": "One saddle was found on the path.", "values": [{"quantity": "barrier", "definition": "The energy of the saddle less that of the path's start.", "eV": {"r²SCAN+rVV10": 1.64, "CCSD(T) on a cluster": 1.98, "HSE06-D3(BJ)": 1.83, "rev-vdW-DF2": 1.53, "RPBE": 1.71, "ωB97M-V": 1.85}, "agreement": "The slab's 4 methods with dispersion span 0.32 eV, or 20% of r²SCAN+rVV10's value.", "zero_point_term_to_add_eV": {"r²SCAN+rVV10": -0.13}}, {"quantity": "saddle's energy from the gas", "definition": "The energy of the saddle less that of the reactants apart. It's negative where the saddle lies below the gas's level.", "eV": {"r²SCAN+rVV10": 1.41, "CCSD(T) on a cluster": 1.81, "HSE06-D3(BJ)": 1.65, "rev-vdW-DF2": 1.34, "RPBE": 1.75, "ωB97M-V": 1.64}, "agreement": "The slab's 4 methods with dispersion agree on the sign, and span 0.31 eV, or 22% of r²SCAN+rVV10's value. RPBE, without dispersion, has the same sign as r²SCAN+rVV10.", "zero_point_term_to_add_eV": {"r²SCAN+rVV10": -0.08}}, {"quantity": "reverse barrier", "definition": "The energy of the saddle less that of the path's end.", "eV": {"r²SCAN+rVV10": 1.92, "CCSD(T) on a cluster": 2.23, "HSE06-D3(BJ)": 1.97, "rev-vdW-DF2": 1.77, "RPBE": 1.82, "ωB97M-V": 2.18}, "agreement": "The slab's 4 methods with dispersion span 0.41 eV, or 21% of r²SCAN+rVV10's value.", "zero_point_term_to_add_eV": {"r²SCAN+rVV10": -0.11}}, {"quantity": "largest rise", "definition": "Each method's own largest rise from one state to a later one, between the reactants and the products, among the states that it calculated. In r²SCAN+rVV10 it's from the path's start to the saddle.", "eV": {"r²SCAN+rVV10": 1.64, "CCSD(T) on a cluster": 1.98, "HSE06-D3(BJ)": 1.83, "rev-vdW-DF2": 1.53, "RPBE": 1.75, "ωB97M-V": 1.85}, "agreement": "The slab's 4 methods with dispersion span 0.32 eV, or 20% of r²SCAN+rVV10's value.", "zero_point_term_to_add_eV": {"r²SCAN+rVV10": -0.13}}, {"quantity": "adsorption energy", "definition": "The energy of the path's start less that of the reactants apart. It's negative where the gas binds, before it reacts. Only places near the reacting sites were searched.", "eV": {"r²SCAN+rVV10": -0.23, "CCSD(T) on a cluster": -0.17, "HSE06-D3(BJ)": -0.19, "rev-vdW-DF2": -0.19, "RPBE": 0.04, "ωB97M-V": -0.21}, "agreement": "The slab's 4 methods with dispersion agree on the sign, and span 0.04 eV, or 17% of r²SCAN+rVV10's value. RPBE, without dispersion, has the opposite sign to r²SCAN+rVV10.", "zero_point_term_to_add_eV": {"r²SCAN+rVV10": 0.05}}, {"quantity": "reaction energy", "definition": "The energy of the path's end less that of the reactants apart. It's negative where the step releases energy. The product is the minimum in which this path ends, and may not be the lowest.", "eV": {"r²SCAN+rVV10": -0.51, "CCSD(T) on a cluster": -0.42, "HSE06-D3(BJ)": -0.32, "rev-vdW-DF2": -0.43, "RPBE": -0.07, "ωB97M-V": -0.53}, "agreement": "The slab's 4 methods with dispersion agree on the sign, and span 0.21 eV, or 41% of r²SCAN+rVV10's value. RPBE, without dispersion, has the same sign as r²SCAN+rVV10.", "zero_point_term_to_add_eV": {"r²SCAN+rVV10": 0.03}}, {"quantity": "reaction energy to the lowest product found", "definition": "The same equation's energy, to the lowest product found, which was built from another form of it by exchanging the places of unlike groups on one or two atoms, and relaxed by DFT. No path to that product was calculated. This case's series take this value. Its route or site: directly. In it Si48 is bonded to H82, Si36, Si56 and Si33; Si49 is bonded to H73, F81, Si52 and Si41; F81 is bonded to Si49; H82 is bonded to Si48.", "eV": {"r²SCAN+rVV10": -0.63, "CCSD(T) on a cluster": -0.53, "HSE06-D3(BJ)": -0.43, "rev-vdW-DF2": -0.55, "RPBE": -0.17, "ωB97M-V": -0.65}, "agreement": "The slab's 4 methods with dispersion agree on the sign, and span 0.22 eV, or 35% of r²SCAN+rVV10's value. RPBE, without dispersion, has the same sign as r²SCAN+rVV10."}], "rate_constants": {"about": "log₁₀ of rates in s⁻¹ over one saddle at one site, by harmonic transition-state theory. Each takes its method's energies, and r²SCAN+rVV10's quantum vibrations of the atoms that the zero-point terms cover, with those under 50 cm⁻¹ raised to that. The spread is that of the methods with dispersion. It isn't the whole error, since tunnelling, other paths, anharmonic motion and the other atoms' entropy are left out. None is given where a barrier is too low for the theory, or from a molecule that the method binds by under 3kT. They haven't been checked against measurements, and aren't rates of growth or etching.", "tables": [{"of": "From the gas over the saddle. It's for a free site and an ideal gas at 1 Torr, and holds while adsorbed molecules mostly desorb again. None is given where they would mostly fill the site.", "rates": [{"celsius": 25, "log10_per_second": {"r²SCAN+rVV10": -19.1, "CCSD(T) on a cluster": -25.8, "HSE06-D3(BJ)": -23.0, "rev-vdW-DF2": -17.9, "RPBE": -24.7, "ωB97M-V": -23.0}, "spread_in_decades": 7.9}, {"celsius": 250, "log10_per_second": {"r²SCAN+rVV10": -9.4, "CCSD(T) on a cluster": -13.3, "HSE06-D3(BJ)": -11.7, "rev-vdW-DF2": -8.8, "RPBE": -12.7, "ωB97M-V": -11.7}, "spread_in_decades": 4.5}, {"celsius": 600, "log10_per_second": {"r²SCAN+rVV10": -4.2, "CCSD(T) on a cluster": -6.5, "HSE06-D3(BJ)": -5.5, "rev-vdW-DF2": -3.8, "RPBE": -6.1, "ωB97M-V": -5.5}, "spread_in_decades": 2.7}]}, {"of": "From the path's start over the saddle. The molecule can desorb instead, so this doesn't rank gases by how readily they react.", "rates": [{"celsius": 25, "log10_per_second": {"r²SCAN+rVV10": -13.4, "CCSD(T) on a cluster": -19.2, "HSE06-D3(BJ)": -16.6, "rev-vdW-DF2": -11.6, "RPBE": null, "ωB97M-V": -17.0}, "spread_in_decades": 7.6}, {"celsius": 250, "log10_per_second": {"r²SCAN+rVV10": -2.4, "CCSD(T) on a cluster": null, "HSE06-D3(BJ)": -4.3, "rev-vdW-DF2": -1.4, "RPBE": null, "ωB97M-V": -4.5}}]}, {"of": "Backwards from the path's end over the saddle.", "rates": [{"celsius": 25, "log10_per_second": {"r²SCAN+rVV10": -17.8, "CCSD(T) on a cluster": -22.9, "HSE06-D3(BJ)": -18.6, "rev-vdW-DF2": -15.2, "RPBE": -16.1, "ωB97M-V": -22.1}, "spread_in_decades": 7.7}, {"celsius": 250, "log10_per_second": {"r²SCAN+rVV10": -4.4, "CCSD(T) on a cluster": -7.3, "HSE06-D3(BJ)": -4.9, "rev-vdW-DF2": -2.9, "RPBE": -3.4, "ωB97M-V": -6.9}, "spread_in_decades": 4.4}, {"celsius": 600, "log10_per_second": {"r²SCAN+rVV10": 2.8, "CCSD(T) on a cluster": 1.0, "HSE06-D3(BJ)": 2.5, "rev-vdW-DF2": 3.7, "RPBE": 3.4, "ωB97M-V": 1.3}, "spread_in_decades": 2.7}]}]}, "states": {"about": "All of these are r²SCAN+rVV10's, unless a key names another method. An atom's number is its place in the cell, and a bonded neighbour is any atom within about 1.3 times the sum of the covalent radii, which at a saddle can be a mere contact. Energies count from the surface before the step, with any arriving gas far away. An imaginary wavenumber is from DFT's curvature along a direction that the optimiser's model gave, so its size is a lower limit. Stiff vibrations are the harmonic ones above 1300 cm⁻¹, of the atoms around the reacting bonds alone. Bader's charges are left out where their basins were doubtful, and on a slab with covalent bonds between like atoms, where their signs can mislead. Löwdin's are on another scale, and are too positive by the electrons that their orbitals miss, as their mean shows. A slab's gap and edges are those of the whole thin slab at its k-points, surface states and underside included, so they aren't the material's own. Those points omit Γ, so they can overstate even the slab's gap, and serve only to compare states. Where a molecule has no bound empty level, its LUMO is a state of its box. The dipole is the whole cell's, and is positive where its positive end is on top.", "in_order": [{"state": "the surface before the step", "is": "a minimum", "lengths_Å": {"Si49–Si48": 2.36}, "stiff_vibrations_per_cm": [2154, 2157, 2162], "bonded_neighbours_Å": {"Si48": "Si36 2.35, Si56 2.36, Si49 2.36, Si33 2.38", "Si49": "H73 1.49, Si41 2.36, Si48 2.36, Si52 2.41"}, "loewdin_charges_e": {"Si48": 0.02, "Si49": 0.15, "mean of all atoms": 0.04}, "gap_eV": {"r²SCAN+rVV10": 1.69, "HSE06-D3(BJ)": 2.12}, "band_edges_from_the_vacuum_eV": {"r²SCAN+rVV10": {"highest_filled": -5.24, "lowest_empty": -3.56}, "HSE06-D3(BJ)": {"highest_filled": -5.49, "lowest_empty": -3.37}}, "dipole_e_Å": 0.04}, {"state": "the arriving gas", "is": "a molecule of HF", "lengths_Å": {"F81–H82": 0.92}, "stiff_vibrations_per_cm": [4095], "bonded_neighbours_Å": {"F81": "H82 0.92", "H82": "F81 0.92"}, "loewdin_charges_e": {"F81": -0.46, "H82": 0.53, "mean of all atoms": 0.04}, "homo_lumo_gap_eV": {"r²SCAN+rVV10": 9.73, "HSE06-D3(BJ)": 10.74}}, {"state": "the path's start", "is": "a minimum", "energy_eV": -0.23, "lengths_Å": {"Si49–F81": 3.48, "Si48–H82": 3.08, "F81–H82": 0.93, "Si49–Si48": 2.36}, "stiff_vibrations_per_cm": [2058, 2160, 2169, 3819], "bonded_neighbours_Å": {"Si48": "Si36 2.35, Si56 2.36, Si49 2.36, Si33 2.38", "Si49": "H73 1.51, Si41 2.35, Si48 2.36, Si52 2.41", "F81": "H82 0.93", "H82": "F81 0.93"}, "loewdin_charges_e": {"Si48": 0.02, "Si49": 0.14, "F81": -0.45, "H82": 0.49, "mean of all atoms": 0.04}, "gap_eV": {"r²SCAN+rVV10": 1.68, "HSE06-D3(BJ)": 2.11}, "dipole_e_Å": 0.01}, {"state": "the saddle", "is": "a saddle", "energy_eV": 1.41, "lengths_Å": {"Si49–F81": 2.06, "Si48–H82": 1.68, "F81–H82": 1.36, "Si49–Si48": 2.69}, "angles_deg": {"H82–F81–Si49": 57, "Si48–Si49–F81": 78, "F81–H82–Si48": 170, "Si49–Si48–H82": 39}, "imaginary_wavenumber_per_cm": 792, "stiff_vibrations_per_cm": [1424, 2140, 2168, 2177], "bonded_neighbours_Å": {"Si48": "H82 1.68, Si36 2.34, Si56 2.35, Si33 2.39, Si49 2.69", "Si49": "H73 1.49, H82 1.74, F81 2.06, Si41 2.33, Si52 2.47, Si48 2.69", "F81": "Si49 2.06", "H82": "Si48 1.68, Si49 1.74"}, "loewdin_charges_e": {"Si48": 0.06, "Si49": 0.51, "F81": -0.54, "H82": 0.18, "mean of all atoms": 0.04}, "gap_eV": {"r²SCAN+rVV10": 1.71, "HSE06-D3(BJ)": 2.14}, "dipole_e_Å": -0.07}, {"state": "the path's end", "is": "a minimum", "energy_eV": -0.51, "lengths_Å": {"Si49–F81": 1.61, "Si48–H82": 1.48, "F81–H82": 2.25, "Si49–Si48": 3.61}, "stiff_vibrations_per_cm": [2138, 2149, 2174, 2206], "bonded_neighbours_Å": {"Si48": "H82 1.48, Si36 2.33, Si33 2.34, Si56 2.35", "Si49": "H73 1.49, F81 1.61, Si52 2.38, Si41 2.41", "F81": "Si49 1.61", "H82": "Si48 1.48"}, "loewdin_charges_e": {"Si48": 0.15, "Si49": 0.8, "F81": -0.48, "H82": -0.08, "mean of all atoms": 0.04}, "gap_eV": {"r²SCAN+rVV10": 1.78, "HSE06-D3(BJ)": 2.21}, "dipole_e_Å": -0.08}]}, "structures": {"about": "Positions in Å of the reacting groups and the atoms that hold them, with the vacuum along +z. The minima and saddles are r²SCAN+rVV10's. The slab is periodic in its plane, so two bonded atoms may be printed a cell apart.", "the path's start": "Si33 0.00 5.44 12.49; Si36 2.72 2.71 12.23; Si41 4.16 6.73 13.72; Si48 1.43 3.99 13.71; Si49 3.24 4.92 14.90; Si52 4.94 3.21 14.94; Si56 0.51 2.21 14.95; H73 2.85 5.29 16.31; F81 0.17 5.53 16.42; H82 1.09 5.41 16.42", "the saddle": "Si33 -0.04 5.42 12.46; Si36 2.76 2.73 12.24; Si41 4.21 6.75 13.70; Si48 1.36 3.92 13.69; Si49 3.28 5.14 15.11; Si52 4.86 3.25 14.93; Si56 0.49 2.16 14.96; H73 3.33 5.25 16.59; F81 1.69 6.43 15.34; H82 1.60 5.24 14.70", "the path's end": "Si33 -0.08 5.44 12.40; Si36 2.73 2.73 12.22; Si41 4.22 6.71 13.86; Si48 1.30 3.97 13.59; Si49 4.02 5.13 15.67; Si52 5.11 3.11 15.02; Si56 0.50 2.23 14.95; H73 4.97 5.66 16.69; F81 2.66 4.99 16.52; H82 2.18 4.91 14.33"}, "run_times": ["search for the step's paths with the learned potential PET-MAD and D3(BJ) (82 atoms): 378 s on 16 vCPUs (Intel Xeon).", "starts for a second search with the learned potential PET-MAD and D3(BJ) (82 atoms): 232 s on 8 vCPUs (AMD EPYC).", "searches for saddles and their ends with a learned potential, and not DFT (82 atoms): 27 s on one shared H100.", "single points on a second search's paths with the learned potential PET-MAD and D3(BJ) (82 atoms): 42 s on 4 vCPUs (AMD EPYC).", "r²SCAN+rVV10 relaxation, with the learned potential PET-MAD choosing the steps, 4 runs (80 to 82 atoms): 26 to 115 s each on 16 vCPUs (AMD EPYC, AMD EPYC 9755, Intel Xeon).", "r²SCAN+rVV10 single point, with a search for lower electronic states, 7 runs (80 to 82 atoms): 52 to 188 s each on 16 vCPUs (AMD EPYC, AMD EPYC 9755, Intel Xeon).", "r²SCAN+rVV10 relaxation of a molecule in the DFT code, with the learned potential PET-MAD choosing the steps (2 atoms): 11 s on 8 vCPUs (AMD EPYC).", "r²SCAN+rVV10 single point of a molecule in the DFT code, with a search for lower electronic states (2 atoms): 17 s on 8 vCPUs (AMD EPYC).", "r²SCAN+rVV10 search for saddles and their ends in the DFT code, with the learned potential PET-MAD choosing the steps (82 atoms): 427 s on 16 vCPUs (AMD EPYC).", "rev-vdW-DF2 single point, with a search for lower electronic states, 2 runs (80 to 82 atoms): 30 to 73 s each on 16 vCPUs (AMD EPYC, AMD EPYC 9755).", "RPBE single point, with a search for lower electronic states, 2 runs (80 to 82 atoms): 23 to 55 s each on 16 vCPUs (AMD EPYC, AMD EPYC 9755).", "HSE06-D3(BJ) single point, with a search for lower electronic states (82 atoms): 28 s on one H100.", "ωB97M-V single point, with a search for lower electronic states (82 atoms): 36 s on one H100.", "rev-vdW-DF2 single point of a molecule in the DFT code, with a search for lower electronic states (2 atoms): 9 s on 8 vCPUs (AMD EPYC).", "RPBE single point of a molecule in the DFT code, with a search for lower electronic states (2 atoms): 6 s on 8 vCPUs (AMD EPYC).", "HSE06-D3(BJ) single point of a molecule in the DFT code, with a search for lower electronic states (2 atoms): 12 s on 8 vCPUs (AMD EPYC).", "ωB97M-V single point of a molecule in the DFT code, with a search for lower electronic states (2 atoms): 30 s on 8 vCPUs (AMD EPYC).", "HSE06-D3(BJ) single point, with a search for lower electronic states (80 atoms): 16 s on one H200.", "ωB97M-V single point, with a search for lower electronic states (80 atoms): 36 s on one H200.", "rev-vdW-DF2 single points on 3 structures in the DFT code, with a search for lower electronic states (82 atoms): 158 s on 16 vCPUs (AMD EPYC).", "RPBE single points on 3 structures in the DFT code, with a search for lower electronic states (82 atoms): 116 s on 16 vCPUs (AMD EPYC).", "HSE06-D3(BJ) single points on 3 structures in the DFT code, with a search for lower electronic states (82 atoms): 38 s on one H200.", "ωB97M-V single points on 3 structures in the DFT code, with a search for lower electronic states (82 atoms): 100 s on one H200.", "r²SCAN+rVV10 force constants by finite differences in the DFT code, 4 runs (80 to 82 atoms): 332 to 796 s each on 16 vCPUs (AMD EPYC, Intel Xeon).", "r²SCAN+rVV10 force constants by finite differences in the DFT code (2 atoms): 25 s on 8 vCPUs (AMD EPYC).", "single points of a molecule or a capped cluster in HSE06-D3(BJ), ωB97M-V, r²SCAN+rVV10, in a triple-zeta basis, in the DFT code, 6 runs (2 to 27 atoms): 3 to 59 s each on 8 vCPUs (AMD EPYC, AMD EPYC 9755, Intel Xeon).", "CCSD(T) of a molecule or a capped cluster in a triple-zeta basis, with MP2 in a quadruple-zeta one, in the DFT code, 5 runs (25 to 27 atoms): 62 to 245 s each on 32 vCPUs (AMD EPYC, AMD EPYC 9755).", "CCSD(T) of a molecule or a capped cluster in a triple-zeta basis, with MP2 in a quadruple-zeta one, in the DFT code (2 atoms): 4 s on 8 vCPUs (AMD EPYC)."]}